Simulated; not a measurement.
{"formula": "BaSr2Sb2", "space_group": "P-3m1", "property": "band gap", "method": {"name": "HSE06, without phonons or spin–orbit coupling, but for the values that name the coupling", "program": "dft", "known_error": "In our tests on 150 semiconductors to which it gave 1 to 4 eV, HSE06 missed the measured gap by 0.3 eV on average, and was up to about 1 eV too narrow in ionic ones."}, "notes": ["The change that spin–orbit coupling makes to the gap is from HSE06 made self-consistent with it.", "In our tests on 16 gaps under 4 eV, HSE06 with the coupling was 0.2 eV narrower than measured on average, and it can be 1 eV narrower in an ionic crystal."], "structure": {"cell": {"a": 5.442, "c": 8.195}, "sites": [["Ba", "1a", 0, 0, 0], ["Sr", "2d", "1/3", "2/3", 0.3485], ["Sb", "2d", "1/3", "2/3", 0.765]], "relaxed_in": "r²SCAN+rVV10", "starting_structure": "a calculated one, made by putting other elements into a structure from the Materials Project or the Crystallography Open Database and relaxing it with the learned potential PET-OMat"}, "values": {"band_gap_eV": 1.65, "gap_type": "indirect", "valence_top_at": "Γ", "conduction_bottom_at": "M", "least_direct_gap_eV": 2.13, "least_direct_gap_at": "M", "band_gap_with_spin_orbit_eV": 1.58, "least_direct_gap_with_spin_orbit_eV": 2.06}, "ground_state": {"method": "r²SCAN+rVV10", "program": "dft", "energy_above_hull_meV_per_atom": 7, "band_gap_eV": 1.4, "band_gap_with_spin_orbit_eV": 1.34, "magnetic_order": "none"}, "run_times": {"this_property": ["HSE06 single point with band energies, 2 runs (5 atoms): 8 s (18 k-points, bands at 1 k-point) and 31 s (100 k-points, bands at 3 k-points) on 16 vCPUs (AMD EPYC).", "HSE06+SOC single point with band energies (5 atoms, 18 k-points, bands at 1 k-point): 32 s on 16 vCPUs (AMD EPYC).", "Together these used 19 vCPU-minutes."]}}